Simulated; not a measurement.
{"formula": "Ba2TaAs3", "space_group": "Cmcm", "property": "lattice thermal conductivity", "of": {"temperature_K": 300}, "method": {"name": "the phonons' Boltzmann equation with three-phonon, four-phonon and isotope scattering but none by electrons, and wave-like tunnelling between branches, on forces from r²SCAN+rVV10", "program": "The DFT code, phono3py 4.13 and FourPhonon 1.3, with our own scripts for the force constants", "known_error": "In our test on six metals, against the lattice's part in published calculations that have the electrons' scattering, three came within 15% and three were about 2 to 4 times too high, and four carbides and nitrides that we checked for their high values were 4 to 9 times too high."}, "notes": ["The crystal is taken as perfectly ordered, and any mixing of its elements on one kind of site, as in a solid solution, would usually lower the conductivity, and greatly if their masses differ widely.", "The conductivity is a mean over directions, for the perfect lattice as it is at 0 K, whether or not that survives to this temperature.", "The force constants were fitted to the forces in 118 randomly displaced supercells, without the long-range forces of Born charges, which need a gap.", "The strongest bonds set the cubic forces' share, which says little of a loosely held atom.", "The carriers' medians are weighted by the heat that each mode carries, and that of the free path needn't be the product of the other two. These medians follow whichever modes still carry the heat, so more scattering can raise them.", "Branches are counted from the lowest at each wavevector.", "The phonons' mesh has 770 wavevectors, and a listed mode's share of the heat is that of all its equivalent wavevectors together. The modes nearest Γ also stand for the longer waves that the mesh misses, so their shares, and those of the lowest frequencies, depend on the mesh.", "Tunnelling between branches is in the conductivity, and is left out of the shares of the heat and of the medians.", "An element's sites are numbered in the order in which the structure lists them.", "The heat capacity and the diffusivity too are the vibrations' alone.", "The supercells' electrons are smeared by 0.2 eV, which weakens any anomaly that comes from the Fermi surface.", "Wavevectors q are in the reciprocal axes of the conventional cell.", "The values leave out spin–orbit coupling."], "caution": "Some of these results are doubtful; see the notes after them.", "structure": {"cell": {"a": 12.879, "b": 9.134, "c": 5.756}, "sites": [["Ba", "8g", 0.1458, 0.1691, 0.25], ["Ta", "4c", 0, 0.5843, 0.25], ["As", "4c", 0, 0.8534, 0.25], ["As", "8e", 0.3442, 0, 0]], "relaxed_in": "r²SCAN+rVV10", "starting_structure": "a guess, made by putting other elements into another crystal's structure, and relaxing or resizing it with learned potentials"}, "values": {"conductivity_W_per_m_K": 2.4, "conductivity_by_axis_W_per_m_K": {"a": 2.1, "b": 2.0, "c": 3.2}, "isotopically_pure_conductivity_W_per_m_K": 2.4, "conductivity_in_100_nm_grains_W_per_m_K": 1.9, "conductivity_by_axis_within_one_100_nm_grain_W_per_m_K": {"a": 1.5, "b": 1.5, "c": 2.6}, "frequency_below_which_heat_is_carried_in_100_nm_grains_cm-1": {"50%": 56, "90%": 136}, "percent_of_heat_by_the_lowest_three_branches_in_100_nm_grains": 47, "lattice_thermal_diffusivity_mm2_per_s": 1.7, "isochoric_heat_capacity_MJ_per_m3_K": 1.41, "heat_carriers": {"median_free_path_nm": 17, "median_speed_km_per_s": 1.8, "median_lifetime_ps": 9.9, "percent_of_heat_capacity_that_carries_half_the_heat": 2.6}, "frequency_below_which_heat_is_carried_cm-1": {"50%": 45, "90%": 106}, "percent_of_heat_by_frequency_cm-1": {"0 to 20": 17, "20 to 40": 26, "40 to 60": 20, "60 to 80": 16, "80 to 100": 10, "100 to 120": 3, "120 to 140": 1, "140 to 160": 1, "160 to 180": 2, "over 180": 5}, "percent_of_heat_by_branch": {"1": 21, "2": 20, "3": 17, "4": 6, "5": 3, "6": 4, "7 to 36": 30}, "modes_that_carry_the_most_heat": [{"branch": 3, "at": "q = (1/5, 0, 0)", "equivalent_wavevectors": 2, "frequency_cm-1": 18, "speed_km_per_s": 3.5, "lifetime_ps": 83, "percent_of_heat": 2.5}, {"branch": 3, "at": "q = (1/5, 1/7, 0)", "equivalent_wavevectors": 4, "frequency_cm-1": 26, "speed_km_per_s": 3.4, "lifetime_ps": 31, "percent_of_heat": 1.6}, {"branch": 3, "at": "q = (0, 1/7, 1/11)", "equivalent_wavevectors": 4, "frequency_cm-1": 28, "speed_km_per_s": 3.7, "lifetime_ps": 26, "percent_of_heat": 1.6}, {"branch": 1, "at": "q = (0, 1/7, 0)", "equivalent_wavevectors": 2, "frequency_cm-1": 10, "speed_km_per_s": 1.8, "lifetime_ps": 180, "percent_of_heat": 1.6}, {"branch": 3, "at": "q = (1/5, 1/7, 1/11)", "equivalent_wavevectors": 8, "frequency_cm-1": 34, "speed_km_per_s": 3.5, "lifetime_ps": 17, "percent_of_heat": 1.6}, {"branch": 1, "at": "q = (1/5, 0, 0)", "equivalent_wavevectors": 2, "frequency_cm-1": 9, "speed_km_per_s": 1.8, "lifetime_ps": 170, "percent_of_heat": 1.5}, {"branch": 2, "at": "q = (0, 1/7, 0)", "equivalent_wavevectors": 2, "frequency_cm-1": 12, "speed_km_per_s": 2.3, "lifetime_ps": 98, "percent_of_heat": 1.3}, {"branch": 1, "at": "q = (0, 0, 1/11)", "equivalent_wavevectors": 2, "frequency_cm-1": 13, "speed_km_per_s": 2.4, "lifetime_ps": 83, "percent_of_heat": 1.2}], "heat_capacity_weighted_anharmonic_linewidth_percent_of_frequency": 1.2, "cubic_forces_at_classical_thermal_displacements_percent_of_harmonic": 18, "four_phonon_percent_of_heat_carrying_phonons_scattering": 6, "tunnelling_percent_of_conductivity": 4}, "ground_state": {"method": "r²SCAN+rVV10", "program": "dft", "energy_above_hull_meV_per_atom": 0, "magnetic_order": "none"}, "notes_on_the_results": {"notes": ["In r²SCAN+rVV10 the crystal has no gap, or one of under 0.1 eV. Heat that electrons carry, which is most of a good metal's, is left out, and so is their scattering of phonons. In our test, InAs, InSb and black phosphorus, whose calculated gaps are under 0.1 eV, came within 13% of their measured conductivities. Cu, TiC and θ-TaN came within 15% of the lattice's part in published calculations that have that scattering, but W was 4 times as high. Al was about 2 to 3.5 times as high as published even without it. TiN, HfN, TaC and NbC, which were checked for their high values, were 4 to 9 times as high as published lattice parts.", "The conductivity would be 6% higher without four-phonon scattering, and 2% lower in the relaxation-time approximation.", "Our own correction for the longest sound waves, which phono3py's mesh samples poorly, gives 9% of the conductivity.", "The grains' walls are taken to scatter every phonon. The conductivity in grains includes 0.10 W/(m K) of tunnelling, which was calculated again with the walls' scattering added to the modes' widths. The values by axis within one grain include tunnelling.", "Tunnelling isn't calculated again for the mean values without four-phonon scattering and with one isotope of each element, but is held at 0.10 W/(m K).", "By the fitted force constants, the lowest optical mode at Γ is 44 cm⁻¹, with 53% of its kinetic energy on Ba and 40% on As (26% on As1 and 14% on As2); and the lowest mode of the waves that double the cell, at q = (1/2, 1/2, 0), is 39 cm⁻¹, with 52% of its kinetic energy on Ba and 44% on As (28% on As1 and 16% on As2). Under 40 cm⁻¹ the fit can be off by tens of cm⁻¹, and can hide a weak instability. A mode can be low because its atoms are heavy, so these shares needn't show which atom is held most loosely. But a separate calculation by frozen waves gave 13i cm⁻¹ for the lowest mode of the waves that double the cell. So at least one of the two calculations is off there, and the conductivity may be too.", "The fitted force constants give no imaginary phonon.", "Its harmonic spectrum, by frozen waves, leaves it unsettled whether any mode is imaginary. The lowest came out at 13i cm⁻¹ at q = (1/2, 1/2, 1/2)."]}, "run_times": {"this_property": ["Drawing of randomly displaced supercells: 2 s on 4 vCPUs (AMD EPYC).", "r²SCAN+rVV10 single point, 122 runs: from 15 s (48 atoms, 12 k-points) to 99 s (60 atoms, 36 k-points) on 16 vCPUs (AMD EPYC), summing to 82 min.", "phono3py and FourPhonon, phonon Boltzmann transport with three-phonon scattering and randomly sampled four-phonon processes, after a fit of force constants to given forces (12 atoms, 770 three-phonon q-points): 3.8 min on 16 vCPUs (AMD EPYC).", "Together these used 23 vCPU-hours."]}}